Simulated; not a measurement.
{"series": "Permittivity and gap: rutile TiO₂, as a (111) film under biaxial strain", "what_changes": "the strain", "about": "These values are gathered from the members' own records, and the series may have further members that aren't given here. A pair of members is compared in the methods that have both. The methods disagree on it if two put it in opposite orders, each by more than any stated margin, and it's otherwise too close to tell if one is within that margin. Signs are counted likewise. A percentage is null where the mean size is within the margin. Agreement between methods doesn't show that they're right.", "quantities": [{"quantity": "1000 over the static permittivity normal to the film", "methods_and_checks": ["DFT in VASP at 0 K, in small ordered cells, from structures that the learned potential PET-MAD proposed. Each functional has its own relaxations. A ferroelectric cell's permittivity is that of one frozen domain. So a dopant or strain that makes it more polar can lower it here, and yet raise it at room temperature, by bringing the Curie point nearer. No such permittivity has a check against measurements. Of the checks against measurements that bear on such cells, r²SCAN+rVV10 passed 1 and missed 3, as the members' records say. Undoped rutile TiO₂ is much too soft here. Its permittivity in r²SCAN+rVV10 is about 270 along a and 440 along c, against a measured 90 and 167 at room temperature, and 115 and 251 at 4 K (Samara and Peercy). So it probably turns polar too readily with strain or dopants. In PBEsol even the stress-free crystal distorts, by its vibration at (½, ½, ¼), which the real one doesn't."], "members": [{"member": "−3%", "note": "By formal charges, its ions' shifts give a polarisation in µC/cm² of 6.8 in r²SCAN+rVV10, 14.7 in PBEsol and 4.4 in the LDA. Its own record lists a doubt.", "r²SCAN+rVV10": 1.8, "PBEsol": 6.7, "LDA": 0.9}, {"member": "−2%", "note": "By formal charges, its ions' shifts give a polarisation in µC/cm² of 0 in r²SCAN+rVV10, 6.2 in PBEsol and 0 in the LDA. Its own record lists a doubt.", "r²SCAN+rVV10": 1.5, "PBEsol": 1.5, "LDA": 2.3}, {"member": "−1%", "note": "Its own record lists a doubt.", "r²SCAN+rVV10": 2.6, "PBEsol": 1.5, "LDA": 3.5}, {"member": "−0.5%", "note": "Its own record lists a doubt.", "r²SCAN+rVV10": 2.8, "PBEsol": 1.5, "LDA": 3.7}, {"member": "0%", "note": "Its own record lists a doubt.", "r²SCAN+rVV10": 2.8, "PBEsol": 1.7, "LDA": 3.7}, {"member": "+0.5%", "note": "Its own record lists a doubt.", "r²SCAN+rVV10": 2.8, "PBEsol": 2.1, "LDA": 3.3}, {"member": "+1%", "note": "Its own record lists a doubt.", "r²SCAN+rVV10": 3.2, "PBEsol": 2.5, "LDA": 3.2}, {"member": "+2%", "note": "Its own record lists a doubt.", "r²SCAN+rVV10": 4.4, "PBEsol": 3.9, "LDA": 3.7}, {"member": "+3%", "note": "By formal charges, its ions' shifts give a polarisation in µC/cm² of 10.7 in r²SCAN+rVV10, 15.3 in PBEsol and 6.3 in the LDA. Its own record lists a doubt.", "r²SCAN+rVV10": 5.1, "PBEsol": 4.2, "LDA": 4.5}], "agreement": {"margin": 0.3, "all methods": {"on_each_member's_sign": {"agree": 9, "disagree": 0}, "on_each_pair's_order": {"agree": 11, "disagree": 12, "too_close_to_tell": 13}}, "PBEsol against r²SCAN+rVV10": {"on_each_member's_sign": {"agree": 9, "disagree": 0}, "on_each_pair's_order": {"agree": 18, "disagree": 7, "too_close_to_tell": 11}, "mean_difference": -0.156, "mean_absolute_difference_as_percent_of_the_mean_size": 41.5, "mean_absolute_difference_in_changes_between_members_as_percent_of_their_mean_size": 126.1}, "LDA against r²SCAN+rVV10": {"on_each_member's_sign": {"agree": 9, "disagree": 0}, "on_each_pair's_order": {"agree": 22, "disagree": 2, "too_close_to_tell": 12}, "mean_difference": 0.2, "mean_absolute_difference_as_percent_of_the_mean_size": 23.0, "mean_absolute_difference_in_changes_between_members_as_percent_of_their_mean_size": 67.5}}}, {"quantity": "1000 over the mean static permittivity", "methods_and_checks": ["DFT in VASP at 0 K, in small ordered cells, from structures that the learned potential PET-MAD proposed. Each functional has its own relaxations. A ferroelectric cell's permittivity is that of one frozen domain. So a dopant or strain that makes it more polar can lower it here, and yet raise it at room temperature, by bringing the Curie point nearer. No such permittivity has a check against measurements. Of the checks against measurements that bear on such cells, r²SCAN+rVV10 passed 1 and missed 3, as the members' records say. Undoped rutile TiO₂ is much too soft here. Its permittivity in r²SCAN+rVV10 is about 270 along a and 440 along c, against a measured 90 and 167 at room temperature, and 115 and 251 at 4 K (Samara and Peercy). So it probably turns polar too readily with strain or dopants. In PBEsol even the stress-free crystal distorts, by its vibration at (½, ½, ¼), which the real one doesn't."], "members": [{"member": "−3%", "note": "By formal charges, its ions' shifts give a polarisation in µC/cm² of 6.8 in r²SCAN+rVV10, 14.7 in PBEsol and 4.4 in the LDA. Its own record lists a doubt.", "r²SCAN+rVV10": 3.8, "PBEsol": 8.0}, {"member": "−2%", "note": "By formal charges, its ions' shifts give a polarisation in µC/cm² of 0 in r²SCAN+rVV10, 6.2 in PBEsol and 0 in the LDA. Its own record lists a doubt.", "r²SCAN+rVV10": 3.2, "PBEsol": 3.0, "LDA": 4.3}, {"member": "−1%", "note": "Its own record lists a doubt.", "r²SCAN+rVV10": 4.0, "PBEsol": 2.6, "LDA": 5.0}, {"member": "−0.5%", "note": "Its own record lists a doubt.", "r²SCAN+rVV10": 3.7, "PBEsol": 2.3, "LDA": 4.7}, {"member": "0%", "note": "Its own record lists a doubt.", "r²SCAN+rVV10": 3.1, "PBEsol": 2.1, "LDA": 4.1}, {"member": "+0.5%", "note": "Its own record lists a doubt.", "r²SCAN+rVV10": 2.8, "PBEsol": 2.3, "LDA": 3.2}, {"member": "+1%", "note": "Its own record lists a doubt.", "r²SCAN+rVV10": 2.7, "PBEsol": 2.4, "LDA": 2.9}, {"member": "+2%", "note": "Its own record lists a doubt.", "r²SCAN+rVV10": 2.9, "PBEsol": 3.0, "LDA": 2.3}, {"member": "+3%", "note": "By formal charges, its ions' shifts give a polarisation in µC/cm² of 10.7 in r²SCAN+rVV10, 15.3 in PBEsol and 6.3 in the LDA. Its own record lists a doubt.", "r²SCAN+rVV10": 4.7, "PBEsol": 5.4, "LDA": 2.5}]}, {"quantity": "the permittivity between fields of ±1 MV/cm normal to the film", "methods_and_checks": ["DFT in VASP at 0 K, in small ordered cells, from structures that the learned potential PET-MAD proposed. Each functional has its own relaxations. Of the checks against measurements that bear on such cells, r²SCAN+rVV10 passed none and missed 1, as the members' records say."], "members": [{"member": "−3%", "note": "The field switches it in every functional. Its own record lists a doubt.", "r²SCAN+rVV10": 306.0, "PBEsol": 370.0, "LDA": 288.0}, {"member": "−2%", "note": "The field switches it in PBEsol. Its own record lists a doubt.", "r²SCAN+rVV10": 266.0, "PBEsol": 326.0, "LDA": 240.0}, {"member": "−1%", "note": "Its own record lists a doubt.", "r²SCAN+rVV10": 247.0, "PBEsol": 318.0, "LDA": 219.0}, {"member": "−0.5%", "note": "Its own record lists a doubt.", "r²SCAN+rVV10": 250.0, "PBEsol": 324.0, "LDA": 216.0}, {"member": "0%", "note": "Its own record lists a doubt.", "r²SCAN+rVV10": 254.0, "PBEsol": 335.0, "LDA": 220.0}, {"member": "+0.5%", "note": "Its own record lists a doubt.", "r²SCAN+rVV10": 267.0, "PBEsol": 349.0, "LDA": 232.0}, {"member": "+1%", "note": "Its own record lists a doubt.", "r²SCAN+rVV10": 269.0, "PBEsol": 363.0, "LDA": 253.0}, {"member": "+2%", "note": "The field switches it in PBEsol. Its own record lists a doubt.", "r²SCAN+rVV10": 237.0, "PBEsol": 341.0, "LDA": 251.0}, {"member": "+3%", "note": "Its own record lists a doubt.", "r²SCAN+rVV10": 187.0, "PBEsol": 225.0, "LDA": 221.0}], "agreement": {"margin": 8.6, "all methods": {"on_each_member's_sign": {"agree": 9, "disagree": 0}, "on_each_pair's_order": {"agree": 17, "disagree": 6, "too_close_to_tell": 13}}, "PBEsol against r²SCAN+rVV10": {"on_each_member's_sign": {"agree": 9, "disagree": 0}, "on_each_pair's_order": {"agree": 21, "disagree": 4, "too_close_to_tell": 11}, "mean_difference": 74.2, "mean_absolute_difference_as_percent_of_the_mean_size": 29.3, "mean_absolute_difference_in_changes_between_members_as_percent_of_their_mean_size": 65.6}, "LDA against r²SCAN+rVV10": {"on_each_member's_sign": {"agree": 9, "disagree": 0}, "on_each_pair's_order": {"agree": 21, "disagree": 5, "too_close_to_tell": 10}, "mean_difference": -15.9, "mean_absolute_difference_as_percent_of_the_mean_size": 10.5, "mean_absolute_difference_in_changes_between_members_as_percent_of_their_mean_size": 74.2}}}, {"quantity": "the gap, in eV", "methods_and_checks": ["DFT in VASP at 0 K, in small ordered cells, from structures that the learned potential PET-MAD proposed. Each functional has its own relaxations, but for the hybrids and any G₀W₀, which are on the r²SCAN+rVV10 structures. Of the checks against measurements that bear on such cells, HSE06 passed 1 and missed none, as the members' records say."], "members": [{"member": "−3%", "note": "Its own record lists a doubt.", "r²SCAN+rVV10": 2.25, "PBEsol": 1.94, "LDA": 1.84, "HSE06": 3.46, "dielectric-dependent hybrid": 3.05}, {"member": "−2%", "note": "Its own record lists a doubt.", "r²SCAN+rVV10": 2.22, "PBEsol": 1.87, "LDA": 1.84, "HSE06": 3.43, "dielectric-dependent hybrid": 3.01}, {"member": "−1%", "note": "Its own record lists a doubt.", "r²SCAN+rVV10": 2.22, "PBEsol": 1.86, "LDA": 1.84, "HSE06": 3.42, "dielectric-dependent hybrid": 3.01}, {"member": "−0.5%", "note": "Its own record lists a doubt.", "r²SCAN+rVV10": 2.21, "PBEsol": 1.86, "LDA": 1.84, "HSE06": 3.41, "dielectric-dependent hybrid": 3.01}, {"member": "0%", "note": "Its own record lists a doubt.", "r²SCAN+rVV10": 2.21, "PBEsol": 1.87, "LDA": 1.84, "HSE06": 3.4, "dielectric-dependent hybrid": 3.0}, {"member": "+0.5%", "note": "Its own record lists a doubt.", "r²SCAN+rVV10": 2.21, "PBEsol": 1.88, "LDA": 1.84, "HSE06": 3.4, "dielectric-dependent hybrid": 3.01}, {"member": "+1%", "note": "Its own record lists a doubt.", "r²SCAN+rVV10": 2.22, "PBEsol": 1.9, "LDA": 1.84, "HSE06": 3.41, "dielectric-dependent hybrid": 3.03}, {"member": "+2%", "note": "Its own record lists a doubt.", "r²SCAN+rVV10": 2.25, "PBEsol": 1.93, "LDA": 1.86, "HSE06": 3.44, "dielectric-dependent hybrid": 3.09}, {"member": "+3%", "note": "Its own record lists a doubt.", "r²SCAN+rVV10": 2.33, "PBEsol": 2.06, "LDA": 1.91, "HSE06": 3.51, "dielectric-dependent hybrid": 3.2}], "agreement": {"margin": 0.02, "all methods": {"on_each_member's_sign": {"agree": 9, "disagree": 0}, "on_each_pair's_order": {"agree": 8, "disagree": 0, "too_close_to_tell": 28}}, "PBEsol against r²SCAN+rVV10": {"on_each_member's_sign": {"agree": 9, "disagree": 0}, "on_each_pair's_order": {"agree": 20, "disagree": 0, "too_close_to_tell": 16}, "mean_difference": -0.328, "mean_absolute_difference_as_percent_of_the_mean_size": 14.7, "mean_absolute_difference_in_changes_between_members_as_percent_of_their_mean_size": 82.4}, "LDA against r²SCAN+rVV10": {"on_each_member's_sign": {"agree": 9, "disagree": 0}, "on_each_pair's_order": {"agree": 8, "disagree": 0, "too_close_to_tell": 28}, "mean_difference": -0.386, "mean_absolute_difference_as_percent_of_the_mean_size": 17.2, "mean_absolute_difference_in_changes_between_members_as_percent_of_their_mean_size": 52.9}, "HSE06 against r²SCAN+rVV10": {"on_each_member's_sign": {"agree": 9, "disagree": 0}, "on_each_pair's_order": {"agree": 18, "disagree": 0, "too_close_to_tell": 18}, "mean_difference": 1.2, "mean_absolute_difference_as_percent_of_the_mean_size": 53.5, "mean_absolute_difference_in_changes_between_members_as_percent_of_their_mean_size": 30.9}, "dielectric-dependent hybrid against r²SCAN+rVV10": {"on_each_member's_sign": {"agree": 9, "disagree": 0}, "on_each_pair's_order": {"agree": 19, "disagree": 0, "too_close_to_tell": 17}, "mean_difference": 0.81, "mean_absolute_difference_as_percent_of_the_mean_size": 36.2, "mean_absolute_difference_in_changes_between_members_as_percent_of_their_mean_size": 75.0}}}]}